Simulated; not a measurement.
{"formula": "Cs2HgCl4", "space_group": "Pnma", "property": "band gap under pressure", "method": {"name": "r²SCAN+rVV10, from cells of slightly less and more volume with the shape and atoms relaxed, at 0 K", "program": "dft", "known_error": "In our tests of r²SCAN on nine mostly stiff crystals without moments, the gap's dE/d ln V was on average 1.0 eV from the measured one and its dE/dP 7 meV per GPa, though a soft crystal's error per GPa can be many times that."}, "notes": ["The slopes leave out spin–orbit coupling, which can change them.", "The remaining notes are on the crystal's structure and ground state.", "The gap of a halide in r²SCAN+rVV10 is typically 25 to 35% too narrow, by our tests."], "caution": "Some of these results are doubtful; see the notes after them.", "values": {"gap_slope_with_pressure_meV_per_GPa": -70.6, "gap_slope_with_log_volume_eV": 0.89, "least_direct_gap_slope_with_log_volume_eV": 0.89, "hydrostatic_bulk_modulus_GPa": 12.6}, "structure": {"cell": {"a": 9.87, "b": 7.431, "c": 13.136}, "sites": [["Cs", "4c", 0.0187, 0.25, 0.1714], ["Cs", "4c", 0.3848, 0.25, 0.9145], ["Hg", "4c", 0.2877, 0.25, 0.577], ["Cl", "4c", 0.0351, 0.25, 0.9024], ["Cl", "4c", 0.1778, 0.25, 0.4036], ["Cl", "8d", 0.1729, 0.517, 0.6545]], "relaxed_in": "r²SCAN+rVV10", "starting_structure": "a calculated one from the Materials Project"}, "ground_state": {"method": "r²SCAN+rVV10", "program": "dft", "energy_above_hull_meV_per_atom": 17, "band_gap_eV": 3.34, "band_gap_with_spin_orbit_eV": 3.33, "magnetic_order": "none"}, "notes_on_the_results": {"notes": ["With 2% less and more volume (steps of 0.02 in ln V), and the shape and atoms relaxed, the pressure changes by +0.27 and −0.23 GPa, which is a bulk modulus of 12.6 GPa. Each 1% of volume changes a by 0.15%, b by 0.26% and c by 0.59%.", "The r²SCAN+rVV10 gap changes by −19 meV when squeezed and by +17 meV when stretched, so dE/d ln V is 0.89 eV and dE/dP is −70.6 meV per GPa.", "The gap stays direct, so the least direct gap has nearly the same slope.", "Its elastic constants didn't settle whether the structure is mechanically stable, and these results are for it with its symmetry kept.", "A slope of under 1 eV in the volume is within the method's error, so even its sign is unsure.", "The remaining notes are on the crystal's structure and ground state.", "The crystal lies 17 meV per atom above another structure of this formula, one built by analogy with a form of Cs₂CdCl₄, in space group I4/mmm."]}, "run_times": {"this_property": ["r²SCAN+rVV10 relaxation in a fixed cell, 6 runs (28 atoms, 54 k-points): from 20 s (1 step) to 52 s (4 steps) on 16 vCPUs (AMD EPYC), summing to 3.7 min.", "r²SCAN+rVV10 single point with band energies, 3 runs (28 atoms, 12 k-points, bands at 20 k-points): 18 to 21 s each on 16 vCPUs (AMD EPYC), summing to 60 s.", "Together these used 75 vCPU-minutes."]}}